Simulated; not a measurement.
{"formula": "LiBaPrO3", "space_group": "P2_1/m", "property": "effective masses", "method": {"name": "r²SCAN without spin–orbit coupling or phonons, as the bare bands' conductivity masses, averaged over each edge's carriers at 300 K", "program": "Our DFT code and BoltzTraP2 26.3.1", "known_error": "We have no test with 4f electrons in the core, and in our tests against HSE06 with spin–orbit coupling, r²SCAN's mean masses were 8% off for the electrons of 12 semiconductors and 13% off for the holes of nine, which were mostly too light."}, "notes": ["A carrier's mass is the harmonic mean over directions.", "The distance to the next band is the least at one k-point, among the states within 0.1 eV of the edge.", "Real 4f levels, which are left out, can lie within the gap, and then take the place of a band edge.", "Coordinates of k are in the reciprocal axes of the conventional cell.", "The remaining notes are on the crystal's structure and ground state.", "Pr is calculated as trivalent, with its 4f electrons held in the core, so their moment and levels are left out. Its PAW file is pslibrary's, regenerated with an added f projector that was set by agreement with VASP.", "Pr's filled 4f level can really lie above the anions' bands, and narrow the gap greatly.", "The gap in r²SCAN is usually too narrow, unless a real 4f level lies inside it."], "values": {"electron_mass_mₑ": 0.64, "electron_masses_by_direction_mₑ": {"along b": 0.41, "at 3° from c": 0.51, "at 3° from the normal to the bc plane": 3.5}, "electron_density_of_states_mass_mₑ": 0.84, "effective_density_of_conduction_states_at_300_K_per_cm3": 1.9e+19, "conduction_bottom_at": "Γ", "distance_to_the_next_conduction_band_eV": 0.71, "hole_mass_mₑ": 2.0, "hole_masses_by_direction_mₑ": {"at 4° from the normal to the bc plane": 0.88, "at 4° from c": 5.4, "along b": 5.8}, "hole_density_of_states_mass_mₑ": 3.0, "effective_density_of_valence_states_at_300_K_per_cm3": 1.3e+20, "valence_top_at": "zone-boundary point k = (0, 0, 0.5)", "distance_to_the_next_valence_band_eV": 0.19}, "structure": {"cell": {"a": 7.406, "b": 3.59, "c": 7.626, "beta": 101.67}, "sites": [["Li", "2e", 0.0917, 0.25, 0.0775], ["Ba", "2e", 0.7268, 0.25, 0.1749], ["Pr", "2e", 0.6837, 0.25, 0.6581], ["O", "2e", 0.3431, 0.25, 0.5643], ["O", "2e", 0.357, 0.25, 0.1363], ["O", "2e", 0.9853, 0.25, 0.8329]], "relaxed_in": "r²SCAN", "starting_structure": "a calculated one from the Alexandria database"}, "ground_state": {"method": "r²SCAN", "program": "our DFT code", "energy_above_hull_meV_per_atom": 18, "magnetic_order_without_4f_moments": "none"}, "run_times": {"this_property": ["Our DFT code, r²SCAN single point with band energies (12 atoms, 48 k-points, bands at 77 k-points): 17 s on 4 vCPUs (Intel Xeon).", "Our DFT code, r²SCAN single point with band energies, 4 runs (12 atoms, 48 k-points): from 8 s (bands at 289 k-points) to 12 s (bands at 320 k-points) on 16 vCPUs (Intel Xeon), summing to 39 s.", "BoltzTraP2, band interpolation and Boltzmann transport (12 atoms, 7 bands, 580 irreducible k-points): 11 s on 4 vCPUs (AMD EPYC).", "Together these used 12 vCPU-minutes."]}}